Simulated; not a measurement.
{"formula": "FeCoAlB2", "space_group": "Amm2", "property": "magnetocrystalline anisotropy and orbital moments", "method": {"name": "r²SCAN with spin–orbit coupling, in the projected form, by second variation, summed by tetrahedra", "program": "dft", "known_error": "On 20 ferromagnetic metals in our tests, given their measured structures and orders, it had the measured easy direction for 16 and the anisotropy constant within a factor of two for 10, but another order can reverse its sign. r²SCAN has no unique form for spins that can tilt. On 60 random magnets with small cells, in the DFT code but with smearing, older PAW data and coarser k-meshes, the spin–orbit part in its multicollinear form, which we trust less, differed from the projected form's by a median of 21%, and had the other sign for 6. In the projected form, second variation came within 10% of self-consistent runs for 56 of the 58 of those that had both."}, "notes": ["The anisotropy field is 2K/M, the magnetic hardness is √(K/μ₀M²), and the bound on the energy product is for a coercivity as large as that field.", "The anisotropy is for 0 K, and includes the dipolar energy. We haven't tested the orbital moments against measurements.", "The remaining notes are on the crystal's structure and ground state.", "r²SCAN puts the magnetic metals Cr, Fe and Co too low in energy beside many of their compounds, so one that has been made can seem unstable, most of all where that element is among its competing phases.", "r²SCAN can give a metal moments that are too large, or that the real one lacks, and can choose the wrong order."], "caution": "Some of these results are doubtful; see the notes after them.", "values": {"anisotropy_constant_MJ_per_m3": 0.45, "anisotropy_energy_meV_per_magnetic_atom": 0.063, "easy_axis": "a", "hard_axis": "b", "direction_is_clear_of_the_k_point_error": true, "anisotropy_field_T": 2.0, "magnetic_hardness_parameter": 1.32, "bound_on_the_energy_product_kJ_per_m3": 64, "spin_magnetisation_T": 0.57, "orbital_moments_μB": {"spins along a": {"Fe": 0.022, "Co": 0.031, "Al": -0.003}, "spins along c": {"Fe": 0.009, "Co": 0.01, "Al": -0.001}}}, "structure": {"cell": {"a": 2.784, "b": 2.943, "c": 10.926}, "sites": [["Fe", "2a", 0, 0, 0], ["Co", "2a", 0, 0, 0.2906], ["Al", "2b", 0.5, 0, 0.6461], ["B", "2b", 0.5, 0, 0.4404], ["B", "2b", 0.5, 0, 0.8532]], "relaxed_in": "r²SCAN", "starting_structure": "a calculated one from the Open Quantum Materials Database"}, "ground_state": {"method": "r²SCAN", "program": "dft", "energy_above_hull_meV_per_atom": 53, "magnetic_order": "ferromagnetic"}, "notes_on_the_results": {"notes": ["Spin–orbit coupling is added to the collinear state by second variation. In r²SCAN the spin moments within atomic spheres are Fe 1.48, Co 0.75 μB. The magnetic atoms are taken to be those of Fe and Co.", "The easiest direction is a. Spins along c cost 0.063 meV per magnetic atom more, and along b, the hardest, 0.069. The barrier between the first two is K = 0.45 MJ/m³, to within about 0.08 from the k-points and how they are summed.", "In meV per magnetic atom, the energy along c less that along a is made of +0.0356 from spin–orbit coupling in second variation with smearing, +0.0232 from removing the smearing and +0.0041 from the dipolar fields between the atoms (without a sample's shape). Half the change in each element's spin–orbit energy is Fe −0.1043, Co +0.1394, Al +0.0007, B +0.0002. That splits what two elements cause together equally between them, and would add up to the first part if second order were exact. The shares leave out what removing the smearing adds, so they are at best a rough guide to which element causes the anisotropy.", "Orbital moments are means over a site's atoms, projected on orthogonalised (Löwdin) atomic orbitals, in second variation, and positive where parallel to the atom's spin.", "The elements' parts nearly cancel, so second variation may be far off a self-consistent result.", "The dipolar part is summed over the spin density of the run without spin–orbit coupling. It leaves out each atom's field on itself, taking an atom to be all the points that lie nearest to it.", "In its projected form, r²SCAN sees the spin density only along the direction that is being tested, so a tilt of the spins away from that direction has no exchange field.", "The finest k-mesh has 26,244 points. The directions' energies are summed on it by tetrahedra, which have no smearing but converge more slowly with the k-mesh. The density, the spin and orbital moments and the elements' shares have a Gaussian smearing of 0.1 eV. The PAW data and the cutoff, of 561 eV, are the defaults of the DFT code."]}, "run_times": {"this_property": ["r²SCAN single point (5 atoms, 972 k-points, spin-polarised): 30 s on 4 vCPUs (Intel Xeon).", "NumPy and SciPy, dipolar sum over the spin density: 3 s on 4 vCPUs (Intel Xeon).", "r²SCAN single point with force-theorem magnetic anisotropy, continued from the converged state, 2 runs (5 atoms, 972 k-points, spin-polarised): 3.2 min (7,776-point k-mesh for the non-self-consistent bands) and 6.8 min (26,244-point k-mesh for the non-self-consistent bands) on 4 vCPUs (Intel Xeon).", "Together these used 42 vCPU-minutes."]}}